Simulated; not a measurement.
{"formula": "ZnGa2Te4", "space_group": "P-42m", "property": "refractive index and optical absorption", "method": {"name": "r²SCAN with spin–orbit coupling, by independent particles, with the shift that would give HSE06's gap without the coupling, and without excitons, local fields or phonons", "program": "dft", "known_error": "In our tests it missed 15 measured gaps of compounds of Tl, Pb or Bi by 0.4 eV on average, mostly too low, and eight refractive indices were 4% too high."}, "notes": ["Each transition is smeared by 0.1 eV, which limits how well an onset is placed.", "The onsets share the error of HSE06's gap. In our tests on 150 semiconductors to which it gave 1 to 4 eV, HSE06 missed the measured gap by 0.3 eV on average, and was up to about 1 eV too narrow in ionic ones.", "The remaining notes are on the crystal's structure and ground state.", "Without spin–orbit coupling, a narrow gap in r²SCAN+rVV10 of a compound of Sb, Te, Hg or Tl can be too wide as well as too narrow.", "With spin–orbit coupling a gap in r²SCAN+rVV10 is usually too narrow, so it needn't be nearer the real one than the gap without."], "caution": "Some of these results are doubtful; see the notes after them.", "values": {"refractive_index_at_long_wavelengths": 3.02, "electronic_permittivity": 9.09, "refractive_index_at_589_nm": 3.51, "refractive_index_at_589_nm_by_polarisation": {"across c": 3.49, "along c": 3.54}, "birefringence_at_long_wavelengths": 0.041, "birefringence_at_589_nm": 0.058, "abbe_number": null, "onset_of_direct_absorption_at_1_per_μm_eV": 1.36, "onset_above_band_gap_eV": 0.22, "onset_of_direct_absorption_at_10_per_μm_eV": 2.31, "direct_absorption_at_589_nm_per_μm": 5.7, "efficiency_of_an_ideal_solar_cell_0.5_μm_thick_by_direct_absorption_percent": 26.3}, "structure": {"cell": {"a": 5.906, "c": 6.006}, "sites": [["Zn", "1a", 0, 0, 0], ["Ga", "2f", 0.5, 0, 0.5], ["Te", "4n", 0.2679, 0.2679, 0.2324]], "relaxed_in": "r²SCAN+rVV10", "starting_structure": "a calculated one from the Alexandria database"}, "ground_state": {"method": "r²SCAN+rVV10", "program": "dft", "energy_above_hull_meV_per_atom": 7, "magnetic_order": "none"}, "notes_on_the_results": {"notes": ["Every transition is moved up by 0.38 eV, which without the coupling would make the least direct gap 1.41 eV, as in HSE06. The coupling narrows r²SCAN's least direct gap by 0.25 eV, to 0.78 eV, which the shift makes 1.16 eV. It narrows r²SCAN's band gap by 0.27 eV, and the same change turns the 1.41 eV in HSE06 into 1.14 eV.", "The polarisations' onsets lie close together: their spread, from where one reaches 1 per μm to where all do, is 0.03 eV.", "Up to 8 eV, the mean ε₂, smoothed by 0.1 eV, has a peak of 14 at 5.0 eV.", "Light of 589 nm lies above the direct gap, so the index there is the real part of a complex one, which we haven't tested and which can change fast with the wavelength. The mean index rises by 0.1781 from 656 to 486 nm, for an Abbe number of 14.1, which doesn't count, since the crystal absorbs at or near those wavelengths.", "Sunlight (AM1.5G) offers 43.0 mA/cm² above the band gap of 1.14 eV, of which a film 500 nm thick on a mirror, with no reflection at its front, absorbs 34.0. With only the radiative loss of a perfect absorber with that gap, a film's efficiency would be 26.3%.", "Without the coupling, by the same functional and shift, absorption would reach 1 per μm at 1.59 eV, which is 0.18 eV above its band gap of 1.41 eV; the spread between polarisations would be 0.09 eV; at 589 nm the absorption would be 5.0 per μm and the index 3.46; a film's efficiency would be 27.1%.", "The remaining notes are on the crystal's structure and ground state.", "The crystal lies 7 meV per atom above another structure of this formula, one from the Materials Project in space group I-4."]}, "run_times": {"this_property": ["r²SCAN single point, 2 runs (7 atoms): 7 s (48 k-points) and 12 s (192 k-points) on 4 vCPUs (AMD EPYC).", "r²SCAN single point with band energies, 5 runs (7 atoms, 48 k-points): from 7 s (bands at 7 k-points) to 15 s (bands at 54 k-points) on 4 vCPUs (AMD EPYC), summing to 45 s.", "HSE06 single point with band energies (7 atoms, 5×5×5 k-mesh, bands at 3 k-points): 25 s on 16 vCPUs (AMD EPYC).", "r²SCAN+SOC single point with band energies (7 atoms, 48 k-points, with a search for the band edges over many further k-points): 11 s on 16 vCPUs (AMD EPYC).", "r²SCAN+SOC single point with independent-particle optics (7 atoms, 108 k-points, 6,912-point k-mesh for the optics, 178 bands): 6.3 min on 16 vCPUs (AMD EPYC).", "r²SCAN single point with independent-particle optics (7 atoms, 108 k-points, 6,912-point k-mesh for the optics, 89 bands): 71 s on 16 vCPUs (AMD EPYC).", "r²SCAN single point with independent-particle optics (7 atoms, 5×5×5 k-mesh, 89 bands, k·p interpolation between the k-points): 40 s on 4 vCPUs (AMD EPYC).", "Together these used 2.3 vCPU-hours."]}}